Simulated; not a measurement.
{"formula": "Mg2FeAsO6", "space_group": "R3", "property": "orbital make-up of the electronic states", "method": {"name": "r²SCAN+U (U = 2.5 eV on Fe), with Löwdin's projections of the states", "program": "our DFT code", "known_error": "In our tests on eleven compounds of Cr to Ni, VASP's U, which acts on other orbitals than our DFT code's, gave the d states 1 to 9 points more of the valence edge, in one made the lowest empty state another band's, and moved the d states' centre up by up to 0.4 eV and the anion's p down by up to 0.6 in the five where those were compared, while another choice of orbitals often changes a share by 10 to 60% of itself."}, "notes": ["Our DFT code projects the states on free atoms' orbitals, made orthogonal by Löwdin's method, and our own script averages over energy, so counts and shares are approximate.", "A shell's centre is the mean energy of the middle 80% of its filled states, over all its element's atoms, and its marks are the means around their 10% and 90% points. Its count includes its share of the bonds, so a formally empty shell has one too.", "What a shell has below the lowest energy that is counted, as in the 2s bands of N, O and F, is left out, so its count can be short.", "Energies are from the valence-band top, and states are counted down to −12 eV, or −17 for As 4s. A shell may have gaps between its marks, so its centre is a mean and needn't be a level. Weight in a distant band can pull a mark far out, and the centre too.", "The U lowers the filled states of the shell that it acts on and raises the empty ones, so these figures depend on its size.", "The shares of the highest filled and the lowest empty state are means over any states that are degenerate with them. Those within 0.3 eV can differ, since a flatter band nearby can outweigh that state.", "The rest of the states lies in shells that aren't named, such as most elements' outer s, or in no orbital, as between the atoms. Most metals' empty p shells aren't projected on, so their neighbours' counts and shares take in part of that weight.", "The remaining notes are on the crystal's structure and ground state.", "In our tests on oxides, the gap in r²SCAN with a U missed measured ones by 0.5 eV on average, and was about as often too wide as too narrow.", "r²SCAN+U can choose the wrong magnetic order, or give one to a crystal that really has none."], "values": {"filled_shells": {"Fe 3d": {"electrons_per_atom": 5.7, "centre_eV": -5.53, "lower_mark_eV": -6.9, "upper_mark_eV": -1.7}, "As 4s": {"electrons_per_atom": 0.6, "centre_eV": -9.41, "lower_mark_eV": -9.7, "upper_mark_eV": -7.2}, "As 4p": {"electrons_per_atom": 1.1, "centre_eV": -5.4, "lower_mark_eV": -6.7, "upper_mark_eV": -3.3}, "O 2p": {"electrons_per_atom": 5.2, "centre_eV": -2.48, "lower_mark_eV": -5.9, "upper_mark_eV": -0.6}}, "shares_within_0.3_eV_of_the_valence_band_top_percent": {"O 2p": 86, "Fe 3d": 11, "the rest": 3}, "shares_within_0.3_eV_of_the_conduction_band_bottom_percent": {"Fe 3d": 87, "O 2p": 9, "As 4s": 2, "the rest": 2}, "shares_of_the_highest_filled_state_percent": {"O 2p": 86, "Fe 3d": 12, "the rest": 2}, "shares_of_the_lowest_empty_state_percent": {"Fe 3d": 78, "O 2p": 12, "As 4s": 6, "the rest": 3}}, "structure": {"cell": {"a": 5.029, "c": 13.403}, "sites": [["Mg", "3a", 0, 0, 0], ["Mg", "3a", 0, 0, 0.493], ["Fe", "3a", 0, 0, 0.2126], ["As", "3a", 0, 0, 0.7026], ["O", "9b", 0.0042, 0.3775, 0.4366], ["O", "9b", 0.0551, 0.6867, 0.2775]], "relaxed_in": "r²SCAN+U (U = 2.5 eV on Fe)", "starting_structure": "a calculated one from the Alexandria database"}, "ground_state": {"method": "r²SCAN+U", "program": "our DFT code", "energy_above_hull_meV_per_atom": 80, "magnetic_order": "antiferromagnetic"}, "run_times": {"this_property": ["Our DFT code, r²SCAN+U single point with density of states (20 atoms, 100 k-points, 968-point k-mesh for the density of states, spin-polarised): 3.5 min on 16 vCPUs (AMD EPYC)."]}}